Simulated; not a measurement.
{"capacitor": "A film of wurtzite Al₀.₆₇Sc₀.₃₃N (0001), 8 cation planes thick, at the polar bulk's lattice, between Co-ended CoAl(001) electrodes", "model": "It's a periodic stack at 0 K, which starts as one domain with abrupt, coherent interfaces, though the search may move their outermost anions. One slab of the electrode joins the film's top to the next image's bottom, which shorts the capacitor. The cell's area is 82.9 Å², each plane has 9 of the film's cations, and the electrodes are strained onto it. The alloy is one ordered arrangement, with the same composition in every layer, and its rarer cations in zigzag chains of neighbours across the film, so its gap can differ from a random alloy's. Unless a change is named, the film starts stoichiometric, in whole bilayers. Polarisation is counted from the flat, layered form's, so it points to the metal-polar face.", "method": "Plane-wave PAW DFT in VASP 6.6.1 at 520 eV, with 3 irreducible k-points, Gaussian smearing of 0.15 eV and no spin. For each face the learned potential PET-MAD proposed structures, from a basin-hopping search of the registry and the outermost atoms' places, at one orientation of the electrode. Where it found several low ones, they were ranked by three DFT steps each, in a film of 6 cation planes whose middle was held as in the bulk. The whole stack's atoms and its third cell vector were then relaxed in r²SCAN+rVV10, with PET-MAD proposing the steps. Every other method is a single point on that structure. A barrier is the distance from the Fermi level to the film's band edge, extrapolated to its outermost cations along the straight line of the electrostatic potential at its middle's atoms, whose slope is the field. In a polar (001) fluorite that line is fitted with a tail from each face, which falls to 31% a plane, so its field is the one that the middle would have without the faces' distortions. r²SCAN+rVV10's edges are those of a crystal that repeats the film's middle, on a Γ-centred mesh and without spin–orbit coupling. Each other method's edges are those, moved by its difference from r²SCAN+rVV10 in the bulk. r²SCAN+rVV10, PBEsol, LDA and RPBE, whose gaps are too small, are each self-consistent in the whole stack. The values with HSE06's edges keep r²SCAN+rVV10's potential and Fermi level in the stack. The polarisation is the Berry phase of the crystal that repeats the middle, and the displacement field adds the electrons' response to the film's field, by PBEsol's optical permittivity. A layer's offset is null where it lacks a fifth or more of the bulk's anions. A contact is a pair within 1.2 times the sum of its covalent radii, and isn't a bond where anions lie between two metals.", "known_errors": "These ideal interfaces miss our marks against measured ones, which are rough, oxidised and full of defects. Our 52 barriers with HSE06's edges are a mean of 0.6 eV (28%) off, counting three that we couldn't calculate as wholly wrong, and their changes between electrodes 0.47 eV (94%), with 71% of signs right. In GaN the Fermi level always came out too near the valence band, by up to 1.2 eV. In our own tests, HSE06 in the whole stack differed from its edges alone by a mean of 0.15 eV, and by up to 0.7 (25%). An electrode twice as thick moved two stacks' barriers by up to 0.07 eV (3%), and Quantum ESPRESSO matched VASP's PBEsol barriers to a mean of 0.01 eV (under 1%). The barriers' changes on switching also miss our mark. Eight are a mean of 0.7 eV (130%) from measured ones, which is worse than guessing no change. SrRuO₃'s screening length on BaTiO₃ is 2.1 and 3.4 times two measured ones. An electrode twice as thick moved two stacks' changes by 0.05 eV (14 and 10%). Faces of nearly the same energy can have very different barriers, and the search can miss a lower one. Between HfO₂, Hf₀.₅Zr₀.₅O₂ and ZrO₂ on one electrode, beyond the usual shift between those films, 30% of the barriers differed by over 0.25 eV (14% of their mean), and the worst by 2.5 eV, which can reverse the change on switching. So such a difference may come from the face that was found, and not from the film or electrode.", "numerical_checks": "The relaxation took 4 DFT points, and left a largest force of 0.026 eV/Å. A single point with spin ended with moments of up to 1.52 µB, on Co, and an energy 1.935 eV a cell lower. A finer k-mesh moves PBEsol's barriers by up to 0.003 eV (0.1% of its gap), and the voltage across the film from -1.034 to -1.035 V (by 0%). Spin moves r²SCAN+rVV10's barriers by up to 0.208 eV (6.3% of its gap), and the voltage across the film from -1.238 to -0.916 V (by 26%).", "doubts": ["Some of these results are doubtful; see the notes after them."], "the_film's_bulk": {"lattice": "stress-free", "atoms_in_its_cell": 12, "that_cell's_r²SCAN+rVV10_edges_A": [5.636, 5.657, 4.96], "angles_deg": [90.0, 90.0, 119.9], "gaps_eV": {"r²SCAN+rVV10": 3.28, "PBEsol": 2.8, "LDA": 2.75, "RPBE": 2.94, "TASK": 3.93, "HSE06": 4.2}, "the_polar_phase's_r²SCAN+rVV10_polarisation_across_the_film_uC_per_cm2": 106.3, "its_PBEsol_optical_permittivity": 5.7}, "the_electrodes": {"crystal": "CsCl-type CoAl", "face": "Co-ended CoAl(001)", "r²SCAN+rVV10_bulk_a_b_c_A": [2.817, 2.817, 2.817], "principal_strains_to_fit_the_film_percent": [4.5, 0.1], "atomic_planes": 7, "atoms_in_its_first_plane": {"Co": 10}}, "on_switching": {"about": "The downward state is the upward one inverted. Each polarity has its own lowest interfaces, so these include any change in their bonding or registry, which a real electrode may not follow. The effective screening length is ε₀ times the barrier's change over the displacement field's, and is negative where that bonding outweighs the imperfect screening.", "either_electrode": {"electron_barrier_with_the_polarisation_pointing_away_less_towards_it_eV": {"r²SCAN+rVV10": 1.24, "PBEsol": 1.03, "LDA": 1.03, "RPBE": 1.08, "the_methods_agree_in_sign": "yes", "PBEsol_on_a_finer_k-mesh": 1.03, "r²SCAN+rVV10_with_spin": 0.92}, "r²SCAN+rVV10_effective_screening_length_A": 0.058}}, "polarised_upwards": {"outcome": "It stays polar, with 92% of the bulk's polarisation across its middle.", "between_the_outermost_cation_planes_A": 17.17, "barriers_at_the_bottom_and_top_eV": {"HSE06's edges on r²SCAN+rVV10's line-up": {"for_electrons": [1.98, 0.74], "for_holes": [1.93, 3.17]}, "r²SCAN+rVV10": {"for_electrons": [1.64, 0.4], "for_holes": [1.35, 2.59]}, "PBEsol": {"for_electrons": [1.34, 0.3], "for_holes": [1.17, 2.21]}, "LDA": {"for_electrons": [1.31, 0.28], "for_holes": [1.15, 2.18]}, "RPBE": {"for_electrons": [1.44, 0.36], "for_holes": [1.22, 2.3]}, "PBEsol_on_a_finer_k-mesh": {"for_electrons": [1.33, 0.3], "for_holes": [1.18, 2.21]}, "r²SCAN+rVV10_with_spin": {"for_electrons": [1.43, 0.52], "for_holes": [1.56, 2.48]}}, "upward_field_in_the_film_MV_per_cm": {"r²SCAN+rVV10": -7.2, "PBEsol": -6.0, "LDA": -6.0, "RPBE": -6.3}, "r²SCAN+rVV10_in_the_middle": {"upward_polarisation_of_its_structure_at_no_field_uC_per_cm2": 98.2, "upward_displacement_field_uC_per_cm2": 94.5, "strain_across_the_film_percent": -0.7}, "r²SCAN+rVV10_cation_planes_from_the_bottom": {"height_A": [0.0, 2.46, 4.92, 7.38, 9.85, 12.31, 14.77, 17.17], "cations'_offset_above_their_layer's_anions_A": [0.43, 0.46, 0.46, 0.46, 0.46, 0.46, 0.45, 0.43], "that_offset_in_the_bulk_A": [0.5, 0.5, 0.5, 0.5, 0.5, 0.5, 0.5, 0.5], "states_at_the_Fermi_level_per_eV_and_cation": [0.035, 0.0036, 0.00043, 6.4e-05, 9.8e-05, 0.00052, 0.0046, 0.02], "cations'_mean_Bader_charge_e": [2.21, 2.23, 2.23, 2.23, 2.23, 2.23, 2.23, 2.12]}, "r²SCAN+rVV10_interfaces": {"bottom": {"outermost_cations_to_the_electrode's_first_plane_A": 2.25, "that_plane's_buckling_A": 0.13, "outermost_non-metals'_heights_beyond_those_cations_A": {"N": [0.25, 0.25, 0.25, 0.43, 0.43, 0.47, 0.47, 0.68, 0.68]}, "contacts_from_the_film_to_the_electrode": [{"pair": "N–Co", "per_nm2": 12.1, "shortest_and_mean_A": [1.84, 1.95]}, {"pair": "Al–Co", "per_nm2": 12.1, "shortest_and_mean_A": [2.51, 2.77]}, {"pair": "Sc–Co", "per_nm2": 12.1, "shortest_and_mean_A": [2.59, 2.96]}, {"pair": "Sc–Al", "per_nm2": 1.2, "shortest_and_mean_A": [3.44, 3.44]}], "Bader_charge_of_the_electrode's_nearer_half_e_per_nm2": 1.74, "outermost_non-metals'_mean_Bader_charges_e": {"N": -1.96}, "search": "PET-MAD relaxed 192 structures, and DFT tried 3. In J/m² over the chosen one they had 0.00, 0.01, 0.32 in r²SCAN+rVV10, roughly, and 0.00, 0.06, 0.29 on PET-MAD."}, "top": {"outermost_cations_to_the_electrode's_first_plane_A": 1.71, "that_plane's_buckling_A": 0.28, "outermost_non-metals'_heights_beyond_those_cations_A": {"N": [-0.47, -0.47, -0.47, -0.46, -0.45, -0.45, -0.4, -0.39, -0.34]}, "contacts_from_the_film_to_the_electrode": [{"pair": "N–Co", "per_nm2": 10.9, "shortest_and_mean_A": [2.07, 2.18]}, {"pair": "Al–Co", "per_nm2": 22.9, "shortest_and_mean_A": [2.26, 2.51]}, {"pair": "Sc–Co", "per_nm2": 14.5, "shortest_and_mean_A": [2.31, 2.83]}, {"pair": "Sc–Al", "per_nm2": 4.8, "shortest_and_mean_A": [3.13, 3.3]}], "Bader_charge_of_the_electrode's_nearer_half_e_per_nm2": -3.96, "outermost_non-metals'_mean_Bader_charges_e": {"N": -2.16}, "search": "Of 192 structures relaxed on PET-MAD, no other was distinct and low enough to try in DFT."}}, "r²SCAN+rVV10_structure": {"formula": "Sc24N72Al78Co40", "cell_A": [[5.636, 0.0, 0.0], [-2.818, 14.715, 0.0], [1.322, -2.444, 29.334]], "only_these_atoms_are_printed": "those from 0.7 Å inside the outermost cations' planes to 3.7 Å outside", "atoms_x_y_z_A": "Al 0.26 12.73 -3.66; Al 0.25 6.89 -3.65; Al 3.17 12.75 -3.62; Al 3.17 6.87 -3.62; Al 0.30 3.94 -3.54; Al 3.12 0.96 -3.54; Al 0.30 9.81 -3.51; Al 0.32 0.94 -3.51; Al 3.14 3.97 -3.51; Al 3.12 9.81 -3.50; Co 1.70 5.64 -2.31; Co 1.70 13.98 -2.31; Co -1.09 11.36 -2.30; Co -1.09 8.26 -2.30; Co 4.54 2.30 -2.25; Co 1.72 2.60 -2.24; Co -1.04 14.27 -2.21; Co 4.59 5.35 -2.20; Co 1.70 11.47 -2.18; Co 1.69 8.15 -2.18; N 1.77 6.72 -0.68; N 1.78 12.90 -0.68; N -1.02 8.05 -0.47; N -1.01 11.57 -0.47; N 1.75 3.08 -0.43; N 4.57 1.84 -0.43; N -0.80 14.67 -0.25; N -0.80 4.96 -0.25; N 2.03 9.81 -0.25; Sc 5.58 0.05 -0.09; Sc 2.76 4.87 -0.08; Sc -0.03 9.81 -0.08; Al 0.02 6.61 0.02; Al 0.03 13.02 0.02; Al 2.85 8.14 0.04; Al 2.86 11.49 0.04; Al -0.01 3.28 0.06; Al 2.81 1.63 0.06; N 2.59 5.17 16.69; N -0.23 9.56 16.69; N -0.05 6.53 16.70; N 2.77 8.20 16.70; N 0.16 3.02 16.71; N 2.98 11.71 16.71; N 2.98 2.03 16.77; N 0.16 12.70 16.77; N 5.52 0.01 16.83; Sc 4.60 4.70 17.02; Sc 1.78 10.03 17.02; Sc 2.03 0.00 17.07; Al 1.86 3.52 17.17; Al -0.96 11.20 17.17; Al 1.72 6.77 17.18; Al -1.10 7.96 17.19; Al 4.70 1.61 17.34; Al 1.88 13.12 17.34; Co 0.13 5.99 18.81; Co 2.97 5.72 18.82; Co 2.95 8.74 18.82; Co 0.15 9.02 18.82; Co 3.05 11.77 18.85; Co 0.22 2.96 18.85; Co 3.09 2.72 18.89; Co 0.15 0.01 18.89; Co 0.27 12.01 18.89; Co 3.14 0.01 19.10; Al -1.24 7.37 20.11; Al 1.57 7.36 20.11; Al 1.62 10.35 20.13; Al 4.44 4.38 20.13; Al 1.60 4.38 20.13; Al -1.21 10.35 20.14; Al -1.22 13.27 20.20; Al 1.60 1.46 20.20; Al 1.69 13.24 20.28; Al 4.51 1.50 20.28"}}, "notes_on_the_results": {"doubts": ["In this stack, spin moves r²SCAN+rVV10's barriers by up to 0.208 eV (6.3% of its gap), and the voltage across the film from -1.238 to -0.916 V (by 26%).", "In this stack, in LDA a band edge at a face is within 0.3 eV of the Fermi level or past it, which may pin that method there."]}, "run_times": ["r²SCAN+rVV10 relaxation of the film's bulk crystal in VASP (12 atoms): 1,844 s on 32 vCPUs (AMD EPYC).", "r²SCAN+rVV10, PBEsol, LDA, RPBE, TASK band edges of the film's bulk crystal in VASP (12 atoms): 82 s on 32 vCPUs (Intel Xeon).", "HSE06 band edges of the film's bulk crystal in VASP (12 atoms): 927 s on 32 vCPUs (AMD EPYC).", "r²SCAN+rVV10 Berry phases and PBEsol optical permittivity of the film's bulk crystal in VASP (12 atoms): 672 s on 32 vCPUs (AMD EPYC).", "r²SCAN+rVV10 relaxation of an electrode's bulk crystal in VASP (2 atoms): 168 s on 16 vCPUs (AMD EPYC).", "search for an interface's structure with the learned potential PET-MAD, 2 runs (142 atoms): 460 to 753 s each on 32 vCPUs (AMD EPYC, Intel Xeon).", "first relaxation of a capacitor with the learned potential PET-MAD, 4 runs (178 to 214 atoms): 14 to 21 s each on 8 vCPUs (AMD EPYC, Intel Xeon).", "r²SCAN+rVV10 relaxation of a capacitor in VASP, with steps from PET-MAD, 4 runs (178 to 214 atoms): 3,053 to 5,059 s each on 32 vCPUs (AMD EPYC).", "r²SCAN+rVV10 single point of a capacitor in VASP, with Bader charges by critic2 (214 atoms): 2,664 s on 32 vCPUs (AMD EPYC).", "PBEsol, LDA, RPBE single points of a capacitor in VASP (214 atoms): 4,668 s on 32 vCPUs (AMD EPYC).", "PBEsol single point of a capacitor in VASP (214 atoms): 2,866 s on 32 vCPUs (AMD EPYC).", "r²SCAN+rVV10 single point of a capacitor with spin in VASP (214 atoms): 4,455 s on 32 vCPUs (AMD EPYC).", "single points of a capacitor in VASP, with no result: 2,769 s on 32 vCPUs (AMD EPYC).", "r²SCAN+rVV10 band edges and Berry phase of a crystal that repeats the film's middle in VASP (12 atoms): 83 s on 32 vCPUs (Intel Xeon)."]}